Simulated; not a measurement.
{"material": "amorphous Ta₇₀Hf₂₂Nb₈ oxide", "nominal_atomic_percent": {"Hf": 6.49, "Nb": 2.36, "O": 70.5, "Ta": 20.65}, "how_its_cells_were_made": "The learned potential PET-MAD-S 1.6 cooled 6 melts of about 100 atoms (starting temperature 4300 to 4500 K) at 94 to 99 K/ps, with its pressure corrected to DFT's, to 45% of their starting temperature, and then to 300 K in a few ps. VASP, in r²SCAN+rVV10 without spin, then relaxed each glass's atoms and volume at 0 K. Springs kept the hot anions from pairing. So fast a quench leaves more disorder than a real glass has, and the composition may really crystallise or unmix.", "cells": 6, "density": {"method": "The volume that VASP's r²SCAN+rVV10 gave after the learned potential's quench.", "known_error": "It was 4% from the measured density (root mean square) in 45 oxide glasses and dense films.", "g_per_cm3": 7.51}, "thermal_conductivity": {"method": "Calculated by the harmonic theory of Allen and Feldman, in r²SCAN+rVV10 without spin, by our plane-wave PAW DFT code. That relaxed each cell's atoms again at its volume, to 0.003 eV/Å, and found its force constants by perturbation theory, at 500 eV and Γ. They were interpolated to 4×4×4 wavevectors, with the long-ranged forces of the Born charges. A mode's diffusivity sums its couplings to the others by the heat flux, and we gave that sum's delta function a Gaussian's standard deviation of 1 to 1.2 meV, which is four spacings of the lower half of the modes. The modes have Bose–Einstein statistics, and the structure is frozen at every temperature. Anharmonicity, the long free paths of sound waves, any electrons' heat and a film's interfaces are left out.", "known_error": "It usually reads low, and it failed its check on films. For about 55 bulk oxide glasses at room temperature, it gave a median 0.8 of the measured value, and 0.65 to 1.1 for eight in ten. About a quarter of those were measured as diffusivities, which we multiplied by our own heat capacities. For 19 oxide and nitride films the median was 0.8 too, but that range was 0.5 to 1.6, and it predicted the changes between one laboratory's films no better than assuming none. In–Zn and In–Ga–Zn oxides read 0.45 to 0.75, and no oxide of Hf or Zr could be checked. Other temperatures are nearly unchecked, and the cold values can be much lower still, as Si₃N₄'s was at 100 K.", "numerical_tests": "In tests on three to fourteen oxide cells each, other k-points, a higher cutoff or HSE06 moved the value at 300 K by under 2%. Twice the atoms moved Al₂O₃'s by 2%, and SiO₂'s by −1 ± 8%. VASP's force constants, with our own sum, agreed within 3% in two cells.", "cautions": ["Some of these results are doubtful; see the notes after them."], "at_300_k_w_per_m_k": 0.678, "its_standard_error_over_the_cells": 0.01, "by_cell_at_300_k_w_per_m_k": {"1": 0.706, "2": 0.662, "3": 0.665, "4": 0.688, "5": 0.711, "6": 0.638}, "thermal_diffusivity_at_300_k_mm2_per_s": 0.305, "by_temperature_w_per_m_k": {"100 K": 0.36, "150 K": 0.48, "200 K": 0.566, "250 K": 0.63, "300 K": 0.678, "400 K": 0.742, "500 K": 0.78, "600 K": 0.803}, "notes_on_the_results": {"cautions": ["In cells 1, 3, 5 and 6, some interpolated modes away from Γ are imaginary, and are left out."]}}, "minimum_thermal_conductivity": {"method": "Cahill and Pohl's formula, for comparison, with the speeds of sound from Voigt's averages of VASP's r²SCAN+rVV10 elastic constants. For those a learned potential proposed how the ions follow a strain.", "known_error": "For about 75 oxides and nitrides, the value at 300 K was a median 1.0 times the measured one, and 0.7 to 1.6 for eight in ten. Such cells' Young's moduli average about a fifth under the measured ones, so the speeds are probably a tenth low.", "longitudinal_and_transverse_speeds_km_per_s": [4.06, 2.18], "at_300_k_w_per_m_k": 0.76, "at_high_temperature_w_per_m_k": 0.81}, "thermodynamics": {"method": "Our harmonic sums over the same r²SCAN+rVV10 modes of our DFT code, at constant volume.", "known_error": "They weren't checked against measurements. They leave out anharmonicity, expansion, the glass transition and the configurational entropy.", "heat_capacity_j_per_g_k": {"100 K": 0.13, "150 K": 0.189, "200 K": 0.235, "250 K": 0.27, "300 K": 0.296, "400 K": 0.331, "500 K": 0.352, "600 K": 0.364}, "vibrational_entropy_at_300_k_j_per_k_and_mole_of_atoms": 20.6, "zero_point_energy_mev_per_atom": 70.9}, "vibrations": {"method": "Our sums over the same harmonic r²SCAN+rVV10 modes and Allen–Feldman diffusivities of our DFT code, with the cells pooled. A participation ratio is 1 where all atoms share a mode's energy equally.", "known_error": "They weren't checked against measurements. In four cells of various glasses, VASP's wavenumbers agreed within about 5 cm⁻¹ (root mean square). So small a cell describes the lowest band poorly, and overstates a localised mode's participation ratio.", "columns": ["per cent of the modes", "their mean diffusivity in mm²/s", "per cent of the conductivity at 300 K", "their mean participation ratio at Γ", "per cent of the infrared intensity at Γ, by the Born charges of every cell"], "by_wavenumber_per_cm": {"0 to 100": [11.5, 0.495, 24.9, 0.25, 0.7], "100 to 200": [18.0, 0.332, 25.3, 0.34, 4.2], "200 to 300": [16.2, 0.279, 17.7, 0.38, 11.7], "300 to 400": [13.7, 0.262, 12.6, 0.35, 14.0], "400 to 500": [12.0, 0.198, 7.4, 0.25, 12.8], "500 to 600": [7.1, 0.177, 3.2, 0.15, 14.3], "600 to 700": [8.5, 0.24, 4.2, 0.2, 24.9], "700 to 800": [4.3, 0.231, 1.7, 0.19, 10.7], "800 to 900": [4.4, 0.394, 2.2, 0.22, 4.1], "900 to 1000": [4.0, 0.185, 0.8, 0.13, 2.5], "1000 to 1100": [0.3, 0.043, 0.0, 0.07, 0.1]}}, "dielectric_response": {"method": "Perturbation theory in r²SCAN+rVV10 by our DFT code, on a shifted 2×2×2 mesh, with the ions' part from the harmonic modes at Γ. One soft mode can dominate that part in a cell, so these are medians over every cell.", "known_error": "These weren't themselves checked against measurements. In 356 oxide cells both constants were a median 2% above those of a method in VASP, whose static constant erred by about 25% against measured oxides. That one was 1.6 to 1.8 times too high for five of nine films with much La or Zr, and only 0.4 to 0.6 of the four highest measured constants, those of Nb₂O₅, SrTa₂O₆, LaLuO₃ and a bismuth borate.", "electronic_dielectric_constant": 4.26, "static_dielectric_constant": 18.8, "mean_born_charges_e": {"Hf": 5.44, "Nb": 5.77, "O": -2.46, "Ta": 5.98}}, "run_times": ["r²SCAN+rVV10 relaxation, perturbation theory with a field and Allen–Feldman sums in our DFT code, 6 runs (98 to 102 atoms): 538 to 860 s each on 16 vCPUs (AMD EPYC)."]}